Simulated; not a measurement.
{"formula": "Ag2RhF8", "space_group": "C2/m", "property": "Bader charges", "method": {"name": "r²SCAN, with Bader's analysis of the density", "program": "our DFT code", "known_error": "In our tests on over 100 crystals, our DFT code's and VASP's mean charges of an element differed by 0.01 e in the median, and by about 0.3 e at most, in perchlorates, where our DFT code's match a calculation with all the electrons."}, "notes": ["Sites are numbered by element in the order of the structure's list, and are given only where an element's atoms differ by 0.05 e or more.", "A Bader charge is not an oxidation state: in a salt it's usually smaller, and in an alloy it also counts how the atoms share the space.", "Our own script averages the atoms' charges, and gives any maximum of the density on a bond between two like atoms of a non-metal or metalloid to those atoms.", "The remaining notes are on the crystal's structure and ground state.", "r²SCAN can choose the wrong magnetic order, or give one to a crystal that really has none."], "caution": "The crystal's structure or ground state is in some doubt; see the notes after the results.", "values": {"mean_charges_e": {"Ag": 1.28, "Rh": 2.08, "F": -0.58}, "charges_of_unlike_sites_e": {"F1": -0.55, "F2": -0.61, "F3": -0.58}, "mean_basin_volumes_Å3": {"Ag": 15.8, "Rh": 10.2, "F": 13.7}}, "structure": {"cell": {"a": 9.084, "b": 7.367, "c": 4.537, "beta": 85.44}, "sites": [["Ag", "4i", 0.3629, 0, 0.2609], ["Rh", "2a", 0, 0, 0], ["F", "4i", 0.1331, 0, 0.311], ["F", "4i", 0.4067, 0, 0.7509], ["F", "8j", 0.1215, 0.1823, 0.8142]], "relaxed_in": "r²SCAN", "starting_structure": "a calculated one from the Alexandria database"}, "ground_state": {"method": "r²SCAN", "program": "our DFT code", "energy_above_hull_meV_per_atom": 43, "magnetic_order": "antiferromagnetic"}, "notes_on_the_results": {"notes": ["The remaining notes are on the crystal's structure and ground state.", "Without a U, the gap in r²SCAN of a compound with moments on an open d shell can be several times too narrow.", "The ground state leaves out spin–orbit coupling, which is strong on Rh, and can change or remove the moments, and with them the order and any gap."]}, "run_times": {"this_property": ["Our DFT code, r²SCAN single point with Bader charges (22 atoms, 294 k-points, spin-polarised): 65 s on 16 vCPUs (AMD EPYC)."]}}